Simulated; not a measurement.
{"formula": "Mn3Rh3Se8", "space_group": "R-3m", "property": "band gap", "method": {"name": "HSE06, without phonons or spin–orbit coupling", "program": "dft", "known_error": "In our tests HSE06 and r²SCAN disagreed on which magnets are half-metals, as on Co₂MnSi and Co₂FeSi, and we have no test of one spin's gap against measurement."}, "notes": ["HSE06 exaggerates a metal's splitting of the spins, and can make a half-metal of one that really has no such gap, or no moments.", "The calculation keeps the crystal's symmetry, so it could miss a gap that needs orbitals or charges to order, or atoms to pair.", "The remaining notes are on the crystal's structure and ground state.", "A non-collinear magnetic order, of which none was calculated, may be lower.", "Without a U, r²SCAN can turn an insulating sulfide or selenide with moments into a metal, as r²SCAN did GaV₄S₈ in our tests, though most such metals had no gap in HSE06 either.", "r²SCAN can give a metal moments that are too large, or that the real one lacks, and can choose the wrong order."], "caution": "The crystal's structure or ground state is in some doubt; see the notes after the results.", "values": {"band_gap_eV": 0.0, "gap_of_one_spin_eV": 1.42}, "structure": {"cell": {"a": 7.513, "c": 18.077}, "sites": [["Mn", "3a", 0, 0, 0], ["Mn", "6c", 0, 0, 0.3777], ["Rh", "9d", 0.5, 0, 0.5], ["Se", "6c", 0, 0, 0.2369], ["Se", "18h", 0.1525, 0.8475, 0.0899]], "relaxed_in": "r²SCAN", "starting_structure": "a calculated one from the Alexandria database"}, "ground_state": {"method": "r²SCAN", "program": "dft", "energy_above_hull_meV_per_atom": 30, "band_gap_eV": 0.0, "magnetic_order": "ferrimagnetic", "kind_of_order_is_decided_in_this_method": false}, "notes_on_the_results": {"notes": ["It is a half-metal in HSE06: the minority spin has a gap of 1.42 eV, with the Fermi level about 0.7 eV above the gap's lower edge.", "In r²SCAN it is a half-metal too.", "The remaining notes are on the crystal's structure and ground state.", "The magnetic order is undecided, since most of the net moment is that of Mn spins, alone or in chains or layers, on which the other spins' couplings largely cancel, and no order was obtained that differs only in that these alternate."]}, "run_times": {"this_property": ["HSE06 single point with band energies (14 atoms, 4×4×4 k-mesh, bands at 2 k-points, spin-polarised): 3.0 min on 16 vCPUs (AMD EPYC).", "HSE06 single point with band energies (14 atoms, 4×4×4 k-mesh, bands at 2 k-points, spin-polarised): 2.1 min on 32 vCPUs (AMD EPYC).", "PBEsol+U single point, 2 runs (14 atoms, 2×2×2 k-mesh, spin-polarised): 8 to 9 s each on 4 vCPUs (AMD EPYC).", "PBEsol+U search for the lowest filling of the orbitals (14 atoms, 2×2×2 k-mesh, spin-polarised, light settings): 17 s on 4 vCPUs (AMD EPYC).", "Together these used 2.0 vCPU-hours."]}}